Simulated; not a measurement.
{"fragment": "Co(acac)2", "formula": "CoC10H14O4", "covered_by": "H*, 12 in the cell, or 8.1 a nm²", "abbreviations": {"acac": "acetylacetonate, C5H7O2"}, "face": "CoSi₂(111)", "about": "Part of a network of reactions for the thermal atomic layer deposition of CoSi2 on itself. The slab was cut from the crystal at rev-vdW-DF2's lattice (a = 5.349 Å), and is 10.7 Å thick, with its lowest 50% of atoms held and Si outermost. In rev-vdW-DF2 it had the lowest surface energy of 18 endings of 9 low-index faces that aren't polar, each in its smallest cell, at chemical potentials midway between those of the film's equilibria with its two neighbouring solids. In rev-vdW-DF2's tests of this slab with Cl, CO and an adatom, a finer k-mesh than the energies' moved an energy of adsorption by up to 0.02 eV (1.6%), a wider cell (where the site was the same) by 0.01 eV (1.2%), and more held layers by 0.09 eV (7.5%), where the percentages are of those energies' mean size.", "method": "Plane-wave PAW DFT in our DFT code. rev-vdW-DF2 made the structures and vibrations, from starts that learned potentials proposed, and r²SCAN+rVV10, optB88-vdW and RPBE are single points on those structures. optB88-vdW is close kin to rev-vdW-DF2, so their agreement shows little. RPBE has no dispersion, so it binds large fragments too weakly, to the slab and to each other. A star marks what is adsorbed. Energies are electronic, with no zero-point energy unless they say so. PET-MAD ran with D3 dispersion. The slab is Co48Si96, with its lowest 72 atoms held, in a cell of 1.49 nm² by 27.5 Å, with a dipole correction. Its k-mesh is 2×2 shifted for structures and 3×3 shifted for energies, which are extrapolated from a Gaussian smearing of 0.2 eV. Each energy had a search for lower electronic states. rev-vdW-DF2's also tested for a magnet, and the other methods have spin only where it found one. In a bond or a structure the slab's atoms are marked (s) and the layer's (l), and z is from the slab's highest atom under the layer alone. Atoms count as bonded within 1.22 times the sum of their covalent radii plus 0.1 Å, and hollows of different stacking aren't told apart. Wavenumbers are with the slab held still, so by the reduced mass the stretch of a bond to one of its atoms is too low, by up to about half where that atom is much the lighter. The layer is held still too, so the stretch of a heavy atom's bond to one of its light atoms can be several times too low. The layer's copies are spectators, and whatever the equation names is added to them. Every structure has that same count, which stay whole on the slab but are arranged anew, and its energy is taken against the layer alone, as its own search arranged it, which needn't be the lowest way. What is added can squeeze the spectators into the rest of a small cell, which can cost more than on a wide face at this coverage. Only a metal atom that is added, bare or in a complex, may bond to spectators, and not if one of its ligands is their like. Any other bond to one counts as another species, and so as another step. Whether such a layer would form, or last at a process's temperature, isn't tested here.", "the_layer_alone_in_rev-vdW-DF2": {"copies_by_their_bonds": {"H to 1 Co and 1 Si": 12}}, "known_errors": ["Against 9 binding energies of H, O and small molecules on Ru, Rh and Ir, derived from measurements, the mean absolute error was 0.33 eV (29% of the mean size) in rev-vdW-DF2, 0.49 (43%) in r²SCAN+rVV10, 0.33 (29%) in optB88-vdW and 0.29 (25%) in RPBE. In rev-vdW-DF2, all of them were too strong. RPBE's error is mostly that of NH₃ and two alkanes, which it binds too weakly or not at all. In rev-vdW-DF2, 7 differences between them of over 0.2 eV (0.61 on average) were 25% off, and 100% had the right sign. So rev-vdW-DF2 missed our pass mark (0.2 eV and 25%, with differences under 50% off and 85% right in sign). Trends between faces are barely tested. No measured case had a halogen, a precursor or a large ligand, or was on Mo or a compound.", "In all 26 whole reactions that were checked against tabulated enthalpies (of metal halides, carbonyls and RuO₄), all four methods put the way from the gaseous precursor to the film too far uphill, by a mean 1.6 to 1.9 eV a molecule (47% to 57% of the mean size). Their spread doesn't show this error, and how it's shared among the steps is unknown.", "That check is of clean faces. Among spectators only two values were checked, water's binding among O on Ru and CO's barrier to burning among O on Rh (with 0.44 of a layer, against the measured 0.5), and the mean absolute error was 0.18 eV (20% of the mean size) in rev-vdW-DF2, 0.33 (37%) in r²SCAN+rVV10, 0.18 (21%) in optB88-vdW and 0.27 (30%) in RPBE. These are too few for a pass.", "A lower arrangement may exist. A fragment that is no step's reactant has seldom had such a start.", "Of 161 random states and tops on covered faces, a search twice as long from another seed found one lower by over 0.1 eV for 29 (18%), by 1.12 eV at most, and only a higher one for 25. It found one for 1 of the 2 that had none.", "In 14 random cases with no spin in the narrower cells, VASP's r²SCAN+rVV10 gave the saddles' heights over their two ends within 0.008 eV of this program's on average (1.0% of their mean size), and 0.04 eV at worst."], "search": "The learned potential PET-MAD relaxed 56 starts, and then 48 changes to the lowest. The starts brought the free molecule down onto the layer or into a hole in it, or took its poses from the clean face, so a lower form may lie behind a barrier. Another learned potential relaxed the lowest again. DFT relaxed 5 of the proposed structures.", "reaction": "Co(acac)2(g) → Co(acac)2*", "its_energy_eV": {"covered": {"rev-vdW-DF2": -2.05, "r²SCAN+rVV10": -1.77, "optB88-vdW": -2.26, "RPBE": 0.73, "range": "2.99 eV, 176% of their mean size (0.49 eV without RPBE)", "signs": "differ, but only by RPBE's"}, "clean": {"rev-vdW-DF2": -1.98, "r²SCAN+rVV10": -2.17, "optB88-vdW": -1.99, "RPBE": 0.68}}, "rise_from_the_clean_face_eV": {"rev-vdW-DF2": -0.07, "r²SCAN+rVV10": 0.4, "optB88-vdW": -0.27, "RPBE": 0.05, "range": "0.67 eV, 339% of their mean size (0.67 eV without RPBE)", "signs": "differ"}, "entrance": "PET-MAD pressed the molecule through the layer onto the slab and lifted it off in several ways, and DFT relaxed only the highest point of the lowest one or two, with the height of its centre held and springs that keep its bonds from stretching far, which can raise it. A point whose layer then moved by over 0.8 Å is passed over, so the easiest way in may be lower. It lay 3.4 Å from the slab, and at -0.53 eV against the free molecule in rev-vdW-DF2. So no clear barrier over the gas was seen, but the potential may hide one further in.", "in_rev-vdW-DF2": {"bonded": "Co to 1 Co and 2 Si; C to 1 Co; O to 1 Si; C to 1 Si (×2)", "bonded_on_the_clean_face": "Co to 1 Si; C to 1 Si (×2); O to 1 Co and 1 Si", "bonds_to_the_slab_Å": {"Co1–Si(s)": [2.31, 2.85], "Co1–Co(s)": [2.6], "C6–Co(s)": [2.11], "O7–Si(s)": [1.73], "C8–Si(s)": [1.99], "C22–Si(s)": [2.11]}, "own_bonds_Å": {"C2–C6": 1.52, "Co1–O7": 1.93, "C6–O7": 1.48, "C6–C8": 1.52, "C8–C10": 1.47, "C10–C11": 1.51, "Co1–O15": 1.97, "C10–O15": 1.26, "C16–C20": 1.5, "Co1–O21": 1.86, "C20–O21": 1.26, "C20–C22": 1.47, "C22–C24": 1.48, "C24–C25": 1.5, "Co1–O29": 2.09, "C24–O29": 1.25}, "bader_charge_e": -1.55, "bader_charges_e": {"Co1": 0.77, "C2": 0.03, "C6": 0.23, "O7": -1.24, "C8": -0.52, "C10": 0.84, "C11": 0.0, "O15": -1.1, "C16": 0.01, "C20": 0.8, "O21": -1.07, "C22": -0.41, "C24": 0.87, "C25": 0.01, "O29": -1.1}, "work_function_eV": {"the_layer_alone": 4.3, "with_it": 3.67}, "to_the_nearest_spectators_Å": ["H17–H(l) 2.24", "H3–H(l) 2.31", "H28–H(l) 2.35"], "structure_Å": "Co1 0.00 0.00 1.87; C2 2.55 3.09 2.57; H3 1.93 3.95 2.31; H4 3.60 3.41 2.65; H5 2.23 2.72 3.56; C6 2.39 1.96 1.56; O7 0.95 1.65 1.60; C8 3.23 0.75 1.96; H9 4.21 1.10 2.34; C10 2.72 -0.32 2.82; C11 3.75 -1.15 3.54; H12 3.31 -2.10 3.87; H13 4.11 -0.60 4.43; H14 4.62 -1.34 2.89; O15 1.51 -0.64 2.95; C16 -3.07 -2.35 3.35; H17 -4.07 -2.50 2.91; H18 -3.22 -2.09 4.42; H19 -2.49 -3.28 3.29; C20 -2.34 -1.23 2.68; O21 -1.09 -1.35 2.54; C22 -3.04 0.00 2.29; H23 -4.12 -0.05 2.45; C24 -2.43 1.20 2.92; C25 -3.32 2.20 3.60; H26 -3.54 1.84 4.62; H27 -2.82 3.17 3.67; H28 -4.28 2.30 3.07; O29 -1.20 1.36 2.91; Co(s) -0.69 0.29 -0.63; Si(s) 0.48 -1.48 0.17; Si(s) 0.46 2.11 0.01; Co(s) 2.69 2.22 -0.52; Si(s) 3.70 0.24 0.10; Si(s) -2.79 0.22 0.21; H(l) -4.67 -1.74 0.88; H(l) 3.11 5.31 0.87; H(l) -3.49 2.82 0.91"}, "notes": ["Each method takes the free molecule at its own lowest spin, with 1 unpaired electron in rev-vdW-DF2, but 3 in r²SCAN+rVV10. On the surface they all began from rev-vdW-DF2's spin, so one that favours another may bind it too weakly, by up to several tenths of an eV."], "run_times": ["a search for a fragment's layers with the learned potential PET-MAD (179 atoms): 4,039 s on 16 vCPUs (Intel Xeon).", "anneals by molecular dynamics, and relaxations with a learned potential, and not DFT (156 atoms): 36 s on one shared H100.", "relaxations with a learned potential, and not DFT, 2 runs (156 to 185 atoms): 1 to 3 s each on one shared H100.", "rev-vdW-DF2 relaxation of a slab in our DFT code, 9 runs (156 to 185 atoms): 91 to 1,549 s each on 16 vCPUs (AMD EPYC, Intel Xeon).", "rev-vdW-DF2 single point on a slab in our DFT code, with a search for lower electronic states, 5 runs (156 atoms): 46 to 1,782 s each on 16 vCPUs (AMD EPYC, Intel Xeon).", "a search for a fragment's poses with the learned potential PET-MAD (173 atoms): 4,195 s on 16 vCPUs (AMD EPYC).", "a search for a fragment's poses among spectators with the learned potential PET-MAD (185 atoms): 2,854 s on 16 vCPUs (AMD EPYC).", "r²SCAN+rVV10 single point on a slab in our DFT code, with a search for lower electronic states, 3 runs (156 to 185 atoms): 391 to 552 s each on 16 vCPUs (AMD EPYC, Intel Xeon).", "optB88-vdW single point on a slab in our DFT code, with a search for lower electronic states, 3 runs (156 to 185 atoms): 93 to 113 s each on 16 vCPUs (AMD EPYC, Intel Xeon).", "RPBE single point on a slab in our DFT code, with a search for lower electronic states, 3 runs (156 to 185 atoms): 88 to 194 s each on 16 vCPUs (Intel Xeon).", "a run of our DFT code that needed more memory (185 atoms): 2,451 s on 16 vCPUs (Intel Xeon).", "rev-vdW-DF2 single point on a slab in our DFT code, with a search for lower electronic states, 2 runs (185 atoms): 471 to 504 s each on 32 vCPUs (AMD EPYC).", "rev-vdW-DF2 force constants of an adsorbate by finite differences in our DFT code, 5 runs (185 atoms): 946 to 3,583 s each on 16 vCPUs (AMD EPYC, Intel Xeon).", "rev-vdW-DF2 relaxation with a molecule's height held in our DFT code, with the learned potential PET-MAD choosing the steps, 2 runs (185 atoms): 1,013 to 1,369 s each on 16 vCPUs (AMD EPYC, Intel Xeon).", "r²SCAN+rVV10 single point on a slab in our DFT code, with a search for lower electronic states (185 atoms): 994 s on 32 vCPUs (AMD EPYC).", "optB88-vdW single point on a slab in our DFT code, with a search for lower electronic states (185 atoms): 670 s on 32 vCPUs (Intel Xeon).", "RPBE single point on a slab in our DFT code, with a search for lower electronic states (185 atoms): 1,244 s on 32 vCPUs (Intel Xeon)."]}